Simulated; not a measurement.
{"material": "CaHfO₃/YSc₀.₇₅Lu₀.₂₅O₃ on YSc₀.₇₅Lu₀.₂₅O₃(001)", "family": "junctions of perovskite oxides", "design": {"substrate": "YSc0.75Lu0.25O3", "face": "001", "first": "CaHfO3", "second": "YSc0.75Lu0.25O3"}, "junction": "CaHfO₃/YSc₀.₇₅Lu₀.₂₅O₃ on YSc₀.₇₅Lu₀.₂₅O₃(001)", "structure": "perovskite", "substrate": "YSc₀.₇₅Lu₀.₂₅O₃", "face": "(001)", "method": {"program": "dft", "version": "0.2.0 for most permittivities and relaxations of superlattices", "settings": "PAW at 520 eV. Each layer is relaxed in r²SCAN as a strained bulk crystal. Its band edges are those of a dielectric-dependent hybrid, which is PBE0 with its share of exact exchange set once to the inverse of the layer's electronic permittivity in r²SCAN. r²SCAN adds the shifts from a finer k-mesh and from spin–orbit coupling. The potentials at the atoms of an r²SCAN superlattice line up the two layers, whose middles are held while the interfaces relax, and the barriers are the mean of its two interfaces'."}, "check_against_measurements": {"summary": "The barrier for holes was compared with five measured junctions (Schafranek et al., 2011; Treske et al., 2015; Baniecki et al., 2017; Kim et al., 2019; Hoffmann et al., 2026), which are too few for a verdict. Two of the five are photoemission values that their authors think 0.3 and 0.4 eV too small, and two more junctions were left out since laboratories disagree. Its mean error was 0.58 eV in a value, more than the measured values' mean size of 0.34 eV, and 0.43 eV in a change between two junctions, which beats predicting no change (0.73 eV) only through one of the five. Two barriers calculated as 1.1 eV were measured as 0.16 and 0.30 eV, and one calculated as −0.54 eV as 0.15 eV. HSE06, which hadn't been chosen beforehand, did better on the same five, with 0.37 eV in a value and 0.16 eV in a change. The barrier for electrons did worse than predicting no change, with a mean error of 1.2 eV on six junctions, whose values were derived from valence offsets and gaps, or from tunnelling fits that their authors call underestimates (Kim et al., 2017 and 2019; Cho et al., 2021). Alloys and the gaps are unchecked.", "properties": {"barrier for holes": {"bar": "missed, with too few cases, an error in a change of 0.43 eV, against a bar of 0.35 and 0.73 for predicting no change, and an error in a value of 0.58 eV, against a bar of 0.17", "least_change_taken_as_resolved": "0.75 eV"}}, "failed": {"barrier for electrons": "an error in a change of 0.83 eV, against a bar of 0.13 and 0.27 for predicting no change"}}, "warnings": "An alloy is one small ordered cell, the interfaces are undoped, and the atoms don't vibrate. Whether a layer could be grown, or would relax its strain, separate or take another structure, is untested. Each bulk layer keeps a centre of inversion, so a ferroelectric is calculated unpolarised. The superlattice's free planes can polarise. In five junctions with a titanate, barring their moves in the plane changed the r²SCAN line-up by up to 0.05 eV. Relaxed in the DFT code's r²SCAN, eleven alloys' lattice constants lay from 0.1% below to 0.8% above the interpolated ones, so an alloy's strains can be out by that much. Two B cations in equal amounts are in rock-salt order, whose gap may be far from a random alloy's. The layers share an AO plane at one interface and a BO₂ plane at the other, and the barriers are the mean of the two. Those planes leave no charge even where the cations' valences differ, so any electron gas is left out.", "definitions": "The barrier for electrons is the second layer's conduction edge less the first's, and that for holes is the first's valence edge less the second's. Of the four methods, the last is the result, and the only one that the check against measurements speaks of. The substrate only sets the lattice in the plane. Strain is positive under tension, against a lattice that in an alloy is interpolated linearly between calculated ones.", "barriers_from_the_first_layer_into_the_second_eV": {"r²SCAN": {"electrons": 0.417, "holes": -0.691}, "HSE06": {"electrons": 0.573, "holes": -0.542}, "dielectric-dependent hybrid": {"electrons": 0.518, "holes": -0.614}, "that hybrid with spin–orbit coupling": {"electrons": 0.543, "holes": -0.759}}, "calculated_alignment": "staggered (type II)", "layers": [{"material": "CaHfO₃", "is_an_ordered_model_of_an_alloy": false, "strains_along_the_cell_vectors_in_the_plane_percent": [-0.39, -0.39], "principal_strains_in_the_plane_percent": [-0.39, -0.39], "strain_along_the_growth_percent": 0.19, "mean_bonds_A": {"Hf–O": 2.079}, "mean_B_O_B_angles_degrees": {"in the plane": 146.8, "across the plane": 146.0}, "electronic_permittivity_r2scan": 4.09, "share_of_exact_exchange": 0.245, "orbitals_of_the_edges_r2scan": {"valence": {"O 2p": 0.982, "Hf 5p": 0.007, "Hf 4f": 0.009}, "conduction": {"O 2p": 0.035, "Hf 5d": 0.965}}, "gap_eV": {"r²SCAN": 4.946, "HSE06": 6.072, "dielectric-dependent hybrid": 6.776, "that hybrid with spin–orbit coupling": 6.716}, "structure_before_relaxing_A": {"symbols": ["O", "O", "O", "O", "O", "O", "O", "O", "O", "O", "O", "O", "Hf", "Hf", "Hf", "Hf", "Ca", "Ca", "Ca", "Ca"], "cell": [[5.619, 0.0, 0.0], [0.0, 5.619, 0.0], [0.0, 0.0, 7.995725]], "positions": [[1.264275, 1.545225, -0.199908], [4.073775, 1.264275, 0.199908], [1.545225, 4.354725, -0.199908], [4.354725, 4.073775, 0.199908], [0.28093, 0.0, 1.998931], [2.52857, 2.8095, 1.998931], [1.264275, 1.545225, 4.19777], [4.073775, 1.264275, 3.797955], [1.545225, 4.354725, 4.19777], [4.354725, 4.073775, 3.797955], [-0.28093, 0.0, 5.996794], [3.09043, 2.8095, 5.996794], [0.0, 0.0, 0.0], [2.8095, 2.8095, 0.0], [0.0, 0.0, 3.997862], [2.8095, 2.8095, 3.997862], [2.8095, 0.0, 1.998931], [0.0, 2.8095, 1.998931], [2.8095, 0.0, 5.996794], [0.0, 2.8095, 5.996794]]}, "structure_after_relaxing_A": {"symbols": ["O", "O", "O", "O", "O", "O", "O", "O", "O", "O", "O", "O", "Hf", "Hf", "Hf", "Hf", "Ca", "Ca", "Ca", "Ca"], "cell": [[5.619, 0.0, 0.0], [0.0, 5.619, 0.0], [0.0, 0.0, 7.991901]], "positions": [[1.11809, 1.689353, 7.557537], [3.92759, 1.120147, 0.434364], [1.69141, 4.498853, 7.557537], [4.50091, 3.929647, 0.434364], [0.574237, 0.207255, 1.997975], [2.235263, 3.016755, 1.997975], [1.11809, 1.689353, 4.430315], [3.92759, 1.120147, 3.561586], [1.69141, 4.498853, 4.430315], [4.50091, 3.929647, 3.561586], [5.044763, -0.207255, 5.993926], [3.383737, 2.602245, 5.993926], [0.0, 0.0, 0.0], [2.8095, 2.8095, 0.0], [-0.0, 0.0, 3.99595], [2.8095, 2.8095, 3.99595], [2.866939, -0.254046, 1.997975], [-0.057439, 2.555454, 1.997975], [2.752061, 0.254046, 5.993926], [0.057439, 3.063546, 5.993926]]}}, {"material": "YSc₀.₇₅Lu₀.₂₅O₃", "is_an_ordered_model_of_an_alloy": true, "strains_along_the_cell_vectors_in_the_plane_percent": [0.0, 0.0], "principal_strains_in_the_plane_percent": [0.0, 0.0], "strain_along_the_growth_percent": 0.57, "mean_bonds_A": {"Sc–O": 2.111, "Lu–O": 2.185}, "warning": "The spin–orbit shift of a valence edge with Lu 4f in it is r²SCAN's, and is too large. In LaLuO₃ the DFT code gives 0.21 eV in r²SCAN, and 0.04 eV in the hybrid itself.", "mean_B_O_B_angles_degrees": {"in the plane": 140.2, "across the plane": 135.1}, "electronic_permittivity_r2scan": 4.3, "share_of_exact_exchange": 0.233, "orbitals_of_the_edges_r2scan": {"valence": {"O 2p": 0.762, "Lu 4f": 0.216, "Y 4d": 0.014}, "conduction": {"O 2p": 0.051, "Sc 3d": 0.798, "Lu 5d": 0.028, "Y 5s": 0.01, "Y 4d": 0.105}}, "gap_eV": {"r²SCAN": 4.671, "HSE06": 6.102, "dielectric-dependent hybrid": 6.68, "that hybrid with spin–orbit coupling": 6.501}, "structure_before_relaxing_A": {"symbols": ["O", "O", "O", "O", "O", "O", "O", "O", "O", "O", "O", "O", "Sc", "Sc", "Sc", "Lu", "Y", "Y", "Y", "Y"], "cell": [[5.619, 0.0, 0.0], [0.0, 5.619, 0.0], [0.0, 0.0, 7.947]], "positions": [[1.264275, 1.545225, -0.198662], [4.073775, 1.264275, 0.198662], [1.545225, 4.354725, -0.198662], [4.354725, 4.073775, 0.198662], [0.280969, 0.0, 1.98675], [2.528531, 2.8095, 1.98675], [1.264275, 1.545225, 4.172162], [4.073775, 1.264275, 3.774838], [1.545225, 4.354725, 4.172162], [4.354725, 4.073775, 3.774838], [-0.280969, 0.0, 5.96025], [3.090469, 2.8095, 5.96025], [0.0, 0.0, 0.0], [2.8095, 2.8095, 0.0], [0.0, 0.0, 3.9735], [2.8095, 2.8095, 3.9735], [2.8095, 0.0, 1.98675], [0.0, 2.8095, 1.98675], [2.8095, 0.0, 5.96025], [0.0, 2.8095, 5.96025]]}, "structure_after_relaxing_A": {"symbols": ["O", "O", "O", "O", "O", "O", "O", "O", "O", "O", "O", "O", "Sc", "Sc", "Sc", "Lu", "Y", "Y", "Y", "Y"], "cell": [[5.619, 0.0, 0.0], [0.0, 5.619, 0.0], [-0.045044, -0.057553, 7.992534]], "positions": [[1.056631, 1.657229, 7.466136], [3.906563, 1.088803, 0.520082], [1.667393, 4.472644, 7.472452], [4.517325, 3.904218, 0.526398], [0.740839, 0.322722, 1.990624], [2.048506, 3.142324, 1.946798], [1.007535, 1.679647, 4.585082], [3.914487, 1.02717, 3.385662], [1.659468, 4.534277, 4.606872], [4.566421, 3.8818, 3.407452], [4.833117, -0.380275, 6.00191], [3.525449, 2.419124, 6.045736], [0.0, -0.0, -0.0], [2.8095, 2.8095, -0.0], [-0.022522, -0.028776, 3.996267], [2.786978, 2.780724, 3.996267], [2.9013, -0.316728, 1.938806], [-0.099239, 2.477556, 1.961836], [2.672656, 0.259176, 6.053728], [0.054195, 3.083891, 6.030697]]}}], "superlattice": {"thicknesses_A": {"CaHfO₃": 22.0, "YSc₀.₇₅Lu₀.₂₅O₃": 26.0}, "atoms_held": [1, 3, 6, 8, 11, 14, 17, 20, 23, 26, 29, 31, 34, 36, 39, 42, 45, 48, 51, 53, 56, 59, 63, 66, 70, 73, 76, 79, 82, 85, 89, 92, 95, 98, 102, 105, 108, 111, 115, 118], "structure_before_relaxing_A": {"symbols": ["O", "O", "O", "O", "O", "O", "O", "O", "O", "O", "O", "O", "O", "O", "O", "O", "O", "O", "O", "O", "O", "O", "O", "O", "O", "O", "O", "O", "O", "O", "O", "O", "O", "Hf", "Hf", "Hf", "Hf", "Hf", "Hf", "Hf", "Hf", "Hf", "Hf", "Hf", "Ca", "Ca", "Ca", "Ca", "Ca", "Ca", "Ca", "Ca", "Ca", "Ca", "Ca", "O", "O", "O", "O", "O", "O", "O", "O", "O", "O", "O", "O", "O", "O", "O", "O", "O", "O", "O", "O", "O", "O", "O", "O", "O", "O", "O", "O", "O", "O", "O", "O", "O", "O", "O", "O", "O", "O", "O", "Sc", "Sc", "Sc", "Sc", "Sc", "Sc", "Sc", "Sc", "Sc", "Sc", "Lu", "Lu", "Lu", "Y", "Y", "Y", "Y", "Y", "Y", "Y", "Y", "Y", "Y", "Y", "Y", "Y"], "cell": [[5.619, 0.0, 0.0], [0.0, 5.619, 0.0], [-0.146393, -0.187047, 47.953463]], "positions": [[0.971697, 1.502306, 47.519099], [1.11809, 1.689353, 7.557537], [1.11809, 1.689353, 15.549438], [3.92759, 1.120147, 8.426265], [3.92759, 1.120147, 16.418166], [1.545017, 4.311806, 47.519099], [1.69141, 4.498853, 7.557537], [1.69141, 4.498853, 15.549438], [4.50091, 3.929647, 8.426265], [4.50091, 3.929647, 16.418166], [0.574237, 0.207255, 1.997975], [0.574237, 0.207255, 9.989876], [0.574237, 0.207255, 17.981777], [2.235263, 3.016755, 1.997975], [2.235263, 3.016755, 9.989876], [2.235263, 3.016755, 17.981777], [1.11809, 1.689353, 4.430315], [1.11809, 1.689353, 12.422216], [1.11809, 1.689353, 20.414117], [3.92759, 1.120147, 3.561586], [3.92759, 1.120147, 11.553487], [3.92759, 1.120147, 19.545388], [1.69141, 4.498853, 4.430315], [1.69141, 4.498853, 12.422216], [1.69141, 4.498853, 20.414117], [4.50091, 3.929647, 3.561586], [4.50091, 3.929647, 11.553487], [4.50091, 3.929647, 19.545388], [5.044763, 5.411745, 5.993926], [5.044763, 5.411745, 13.985827], [3.383737, 2.602245, 5.993926], [3.383737, 2.602245, 13.985827], [3.383737, 2.602245, 21.977728], [-0.0, -0.0, 0.0], [-0.0, -0.0, 7.991901], [-0.0, -0.0, 15.983802], [2.8095, 2.8095, 7.991901], [2.8095, 2.8095, 15.983802], [-0.0, -0.0, 3.99595], [-0.0, -0.0, 11.987851], [-0.0, -0.0, 19.979752], [2.8095, 2.8095, 3.99595], [2.8095, 2.8095, 11.987851], [2.8095, 2.8095, 19.979752], [2.866939, 5.364954, 1.997975], [2.866939, 5.364954, 9.989876], [2.866939, 5.364954, 17.981777], [5.561561, 2.555454, 1.997975], [5.561561, 2.555454, 9.989876], [5.561561, 2.555454, 17.981777], [2.752061, 0.254046, 5.993926], [2.752061, 0.254046, 13.985827], [0.057439, 3.063546, 5.993926], [0.057439, 3.063546, 13.985827], [0.057439, 3.063546, 21.977728], [1.090414, 1.700394, 23.449463], [1.04537, 1.642841, 31.441997], [1.000326, 1.585288, 39.434531], [3.895302, 1.074415, 24.495943], [3.850258, 1.016862, 32.488477], [3.805214, 0.959309, 40.481011], [3.906563, 1.088803, 0.520082], [1.701176, 4.515809, 23.455779], [1.656132, 4.458256, 31.448313], [1.611088, 4.400703, 39.440847], [4.506064, 3.88983, 24.502259], [4.46102, 3.832277, 32.494793], [4.415976, 3.774724, 40.487327], [4.517325, 3.904218, 0.526398], [0.729578, 0.308334, 25.966485], [0.684534, 0.250781, 33.959019], [0.63949, 0.193228, 41.951553], [2.037245, 3.127936, 25.922659], [1.992201, 3.070383, 33.915193], [1.947157, 3.01283, 41.907727], [0.996274, 1.665259, 28.560943], [0.95123, 1.607706, 36.553477], [0.906186, 1.550153, 44.546011], [3.903226, 1.012782, 27.361523], [3.858182, 0.955229, 35.354057], [3.813138, 0.897676, 43.346591], [1.648207, 4.519889, 28.582733], [1.603163, 4.462336, 36.575267], [1.558119, 4.404783, 44.567801], [4.55516, 3.867412, 27.383313], [4.510116, 3.809859, 35.375847], [4.465072, 3.752306, 43.368381], [4.8669, 5.28189, 21.985237], [4.821856, 5.224337, 29.977771], [4.776812, 5.166784, 37.970305], [4.731768, 5.109231, 45.962839], [3.514188, 2.404736, 30.021597], [3.469144, 2.347183, 38.014131], [3.4241, 2.28963, 46.006665], [-0.011261, -0.014388, 23.975861], [-0.056305, -0.071941, 31.968395], [-0.101349, -0.129494, 39.960929], [2.798239, 2.795112, 23.975861], [2.753195, 2.737559, 31.968395], [2.708151, 2.680006, 39.960929], [2.8095, 2.8095, 0.0], [-0.033783, -0.043164, 27.972128], [-0.078827, -0.100717, 35.964662], [-0.123871, -0.15827, 43.957196], [2.775717, 2.766336, 27.972128], [2.730673, 2.708783, 35.964662], [2.685629, 2.65123, 43.957196], [2.890039, 5.287884, 25.914667], [2.844995, 5.230331, 33.907201], [2.799951, 5.172778, 41.899735], [5.5085, 2.463168, 25.937697], [5.463456, 2.405615, 33.930231], [5.418412, 2.348062, 41.922765], [2.706439, 0.302341, 22.037055], [2.661395, 0.244788, 30.029589], [2.616351, 0.187235, 38.022123], [2.571307, 0.129682, 46.014657], [0.042934, 3.069503, 30.006558], [-0.00211, 3.01195, 37.999092], [-0.047154, 2.954397, 45.991626]]}, "structure_after_relaxing_A": {"symbols": ["O", "O", "O", "O", "O", "O", "O", "O", "O", "O", "O", "O", "O", "O", "O", "O", "O", "O", "O", "O", "O", "O", "O", "O", "O", "O", "O", "O", "O", "O", "O", "O", "O", "Hf", "Hf", "Hf", "Hf", "Hf", "Hf", "Hf", "Hf", "Hf", "Hf", "Hf", "Ca", "Ca", "Ca", "Ca", "Ca", "Ca", "Ca", "Ca", "Ca", "Ca", "Ca", "O", "O", "O", "O", "O", "O", "O", "O", "O", "O", "O", "O", "O", "O", "O", "O", "O", "O", "O", "O", "O", "O", "O", "O", "O", "O", "O", "O", "O", "O", "O", "O", "O", "O", "O", "O", "O", "O", "O", "Sc", "Sc", "Sc", "Sc", "Sc", "Sc", "Sc", "Sc", "Sc", "Sc", "Lu", "Lu", "Lu", "Y", "Y", "Y", "Y", "Y", "Y", "Y", "Y", "Y", "Y", "Y", "Y", "Y"], "cell": [[5.619, 0.0, 0.0], [0.0, 5.619, 0.0], [-0.146393, -0.187047, 47.953463]], "positions": [[0.972236, 1.436846, 47.418743], [1.11809, 1.689353, 7.557537], [1.116247, 1.69393, 15.559256], [3.92759, 1.120147, 8.426265], [3.932545, 1.125575, 16.42263], [1.50026, 4.268405, 47.426238], [1.69141, 4.498853, 7.557537], [1.694683, 4.502254, 15.551798], [4.50091, 3.929647, 8.426265], [4.501322, 3.931111, 16.412121], [0.536634, 0.216523, 1.98688], [0.574237, 0.207255, 9.989876], [0.579503, 0.203924, 17.989046], [2.25848, 3.031312, 2.009464], [2.235263, 3.016755, 9.989876], [2.231964, 3.026542, 17.991287], [1.105177, 1.700232, 4.414728], [1.11809, 1.689353, 12.422216], [1.170036, 1.657912, 20.463135], [3.90837, 1.10448, 3.578317], [3.92759, 1.120147, 11.553487], [3.942505, 1.118594, 19.544448], [1.69402, 4.513474, 4.415901], [1.69141, 4.498853, 12.422216], [1.756848, 4.548475, 20.477197], [4.516869, 3.919741, 3.583364], [4.50091, 3.929647, 11.553487], [4.530942, 3.920243, 19.509095], [5.044418, 5.4155, 5.997023], [5.044763, 5.411745, 13.985827], [3.379175, 2.603196, 5.998143], [3.383737, 2.602245, 13.985827], [3.425882, 2.526617, 21.942015], [-0.065636, -0.016619, 0.015859], [0.0, 0.0, 7.991901], [0.002916, -0.002486, 15.987576], [2.8095, 2.8095, 7.991901], [2.81007, 2.812092, 15.986592], [-0.013616, 0.003989, 4.006181], [0.0, 0.0, 11.987851], [-0.006235, -0.008327, 19.99995], [2.811297, 2.810334, 3.984446], [2.8095, 2.8095, 11.987851], [2.838115, 2.827345, 19.992418], [2.814898, 5.354703, 2.031028], [2.866939, 5.364954, 9.989876], [2.871171, 5.373211, 17.979694], [5.616042, 2.577209, 2.035174], [5.561561, 2.555454, 9.989876], [5.567501, 2.544344, 17.958884], [2.749969, 0.258215, 5.99097], [2.752061, 0.254046, 13.985827], [0.05223, 3.063615, 5.992011], [0.057439, 3.063546, 13.985827], [0.058427, 3.045876, 22.071659], [1.179453, 1.631883, 23.448032], [1.04537, 1.642841, 31.441997], [0.999189, 1.583862, 39.435268], [3.946767, 1.081257, 24.41611], [3.850258, 1.016862, 32.488477], [3.809659, 0.958993, 40.47725], [3.809385, 0.960667, 0.365757], [1.797619, 4.55568, 23.491611], [1.656132, 4.458256, 31.448313], [1.60981, 4.397039, 39.43757], [4.530505, 3.88752, 24.480051], [4.46102, 3.832277, 32.494793], [4.412006, 3.777309, 40.489585], [4.626211, 3.803271, 0.376869], [0.752082, 0.299946, 25.963472], [0.684534, 0.250781, 33.959019], [0.653194, 0.189044, 41.950356], [2.042662, 3.127834, 25.907829], [1.992201, 3.070383, 33.915193], [1.944329, 3.009166, 41.907615], [1.011842, 1.652451, 28.562921], [0.95123, 1.607706, 36.553477], [0.927267, 1.521379, 44.568236], [3.929024, 1.031355, 27.303502], [3.858182, 0.955229, 35.354057], [3.841906, 0.904908, 43.326713], [1.635501, 4.500999, 28.59729], [1.603163, 4.462336, 36.575267], [1.560363, 4.389204, 44.578411], [4.552813, 3.876095, 27.358252], [4.510116, 3.809859, 35.375847], [4.465262, 3.752205, 43.365401], [4.947339, 5.370986, 21.94729], [4.816923, 5.224032, 29.970806], [4.776812, 5.166784, 37.970305], [4.747069, 5.116574, 45.963156], [3.518262, 2.400847, 30.013064], [3.469144, 2.347183, 38.014131], [3.420349, 2.282561, 45.996497], [0.058703, -0.039728, 23.980583], [-0.056305, -0.071941, 31.968395], [-0.097717, -0.13147, 39.956534], [2.78836, 2.79987, 23.965014], [2.753195, 2.737559, 31.968395], [2.705182, 2.677953, 39.960721], [2.86103, 2.795899, 0.031279], [-0.025914, -0.046042, 27.959158], [-0.078827, -0.100717, 35.964662], [-0.102478, -0.170863, 43.936789], [2.780738, 2.767533, 27.957257], [2.730673, 2.708783, 35.964662], [2.687685, 2.640319, 43.957118], [2.923264, 5.289396, 25.852491], [2.844995, 5.230331, 33.907201], [2.816197, 5.166234, 41.899078], [5.50609, 2.455087, 25.920603], [5.463456, 2.405615, 33.930231], [5.412367, 2.342294, 41.916051], [2.747791, 0.32368, 22.067774], [2.654429, 0.243426, 30.027444], [2.616351, 0.187235, 38.022123], [2.552957, 0.128996, 46.046524], [0.050722, 3.069718, 29.99858], [-0.00211, 3.01195, 37.999092], [-0.0446, 2.924379, 46.007293]]}}, "run_times": ["r²SCAN relaxation of a strained layer in the DFT code, 4 runs (20 atoms): 50 to 141 s each on 16 vCPUs (Intel Xeon).", "r²SCAN bands and permittivity of a strained layer in the DFT code, 2 runs (20 atoms): 100 to 123 s each on 16 vCPUs (Intel Xeon).", "r²SCAN, HSE06, dielectric-dependent hybrid and spin–orbit levels of a strained layer in the DFT code, 2 runs (20 atoms): 231 to 268 s each on 16 vCPUs (Intel Xeon).", "r²SCAN relaxation of the superlattice (120 atoms): 742 s on 16 vCPUs (Intel Xeon)."]}